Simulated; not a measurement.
{"formula": "Rb3K(CO3)2", "space_group": "P-3m1", "property": "Bader charges", "method": {"name": "r²SCAN, with Bader's analysis of the density", "program": "our DFT code", "known_error": "In our tests on over 100 crystals, our DFT code's and VASP's mean charges of an element differed by 0.01 e in the median, and by about 0.3 e at most, in perchlorates, where our DFT code's match a calculation with all the electrons."}, "notes": ["A Bader charge is not an oxidation state: in a salt it's usually smaller, and in an alloy it also counts how the atoms share the space.", "Our own script averages the atoms' charges, and gives any maximum of the density on a bond between two like atoms of a non-metal or metalloid to those atoms.", "The remaining notes are on the crystal's structure and ground state.", "The gap in r²SCAN is typically 20 to 30% too narrow, by our tests."], "structure": {"cell": {"a": 5.92, "c": 7.021}, "sites": [["Rb", "1a", 0, 0, 0], ["Rb", "2d", "1/3", "2/3", 0.2866], ["K", "1b", 0, 0, 0.5], ["C", "2d", "1/3", "2/3", 0.7339], ["O", "6i", 0.2073, 0.7927, 0.7323]], "relaxed_in": "r²SCAN", "starting_structure": "a calculated one from the Alexandria database"}, "values": {"mean_charges_e": {"Rb": 0.88, "K": 0.87, "C": 2.31, "O": -1.35}, "mean_basin_volumes_Å3": {"Rb": 26.7, "K": 18.2, "C": 3.5, "O": 17.7}}, "ground_state": {"method": "r²SCAN", "program": "our DFT code", "energy_above_hull_meV_per_atom": 3, "magnetic_order": "none"}, "run_times": {"this_property": ["Our DFT code, r²SCAN single point with Bader charges (12 atoms, 243 k-points): 10 s on 4 vCPUs (AMD EPYC)."]}}